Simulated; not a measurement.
{"formula": "HfRh3Ge2", "space_group": "P6_3/mmc", "property": "optical response and colour of a metal", "method": {"name": "r²SCAN", "program": "dft", "known_error": "In our tests on 21 metals, its reflectance near 633 nm missed the measured one by 4 percentage points in the median, but by 19 to 28 in copper, TiN and AuAl₂, and in an earlier test by 38 in VN."}, "notes": ["The spectrum is that of independent particles, without local fields or spin–orbit coupling. The free electrons' damping isn't calculated, but taken as 0.1 eV. The transitions between bands are smeared by 0.1 eV, and their lifetimes, which would smooth peaks and dips, are left out.", "A reflectance is a flat surface's at normal incidence, and the colour is that of its mirror reflection in daylight. They and ε are means over polarisations. The film is free-standing and has that mean ε, and the sunlight is AM1.5G. The sphere is far smaller than the wavelength, and a value for a range is a mean over photon energy. The dip is the lowest clear local minimum from 390 to 750 nm, and its place is only rough.", "The lowest plasmon is taken as the first energy at which ε₁ rises through zero with an ε₂ under 2, or under 5 if that zero is sharp. The strongest peak of energy loss can lie far higher. Over 8 eV ε₁ often grazes zero, so the plasmon can be many eV wide, and another zero could have counted. Its energy hasn't been tested against measurement."], "structure": {"cell": {"a": 4.244, "c": 11.651}, "sites": [["Hf", "2b", 0, 0, 0.25], ["Rh", "2a", 0, 0, 0], ["Rh", "4f", "1/3", "2/3", 0.1262], ["Ge", "4f", "1/3", "2/3", 0.5932]], "relaxed_in": "r²SCAN", "starting_structure": "a calculated one from the Alexandria database"}, "values": {"unscreened_plasma_energy_of_free_electrons_eV": 3.95, "least_unscreened_plasma_energy_over_polarisations_eV": 2.23, "polarisation_of_plasmon_and_onset": "across c", "lowest_plasmon_eV": 20.86, "interband_onset_eV": null, "reflectance_percent": {"450 nm": 44, "550 nm": 44, "633 nm": 47, "650 nm": 48}, "permittivity_at_633_nm": {"ε1": 3.5, "ε2": 17}, "dip_in_reflectance": {"wavelength_nm": 450, "reflectance_percent": 44}, "interband_ε2": {"0.5 eV": 37, "0.75 eV": 25, "1 eV": 27, "1.25 eV": 23, "1.5 eV": 20, "2 eV": 16, "3 eV": 17, "5 eV": 9.8}, "colour_CIELAB": {"L*": 72, "a*": 1, "b*": 0, "C*": 1}, "sunlight_absorbed_by_an_opaque_piece_percent": 48, "daylight_through_a_10_nm_film_percent": 28, "width_of_hyperbolic_range_eV": 0.0, "absorption_of_a_small_sphere_in_water_um2_per_um3": {"400 to 700 nm": 12, "700 to 1350 nm": 5.4}, "mean_interband_ε2_from_800_to_2500_nm": 26}, "ground_state": {"method": "r²SCAN", "program": "dft", "energy_above_hull_meV_per_atom": 9, "magnetic_order": "none"}, "notes_on_the_results": {"notes": ["The free electrons' plasma energy is 3.95 eV (4.6 across c and 2.2 along c). The plasmon is given for light polarised across c, where the crystal conducts best. That polarisation's ε₁ first rises through zero at 1.68 eV, but with an ε₂ of 16 that is too damped to count as a plasmon. The lowest zero that is sharp, or has little loss, is the plasmon at 20.86 eV.", "Up to 8 eV, the mean ε₂ of the transitions between bands has a local peak of 19 at 3.4 eV. For light polarised across c, the ε₂ of the transitions between bands is already over 1 at 0.3 eV, the lowest energy that is looked at, so no onset is given. A clear window, in which it stays under 1 just above the plasmon, is looked for only where the plasmon lies under 5 eV.", "At 633 nm, by axis, ε is 3.5 + 14i across c and 3.5 + 23i along c. Depending on the polarisation, it reflects 43% across c and 54% along c, a contrast of 10 points by the unrounded values.", "The absorption of a small sphere of it in water has no strong, clear peak between 0.5 and 5 eV, but rises to 50 μm² per μm³ by 5 eV. The sphere's plasmon needs ε₁ near −3.5 and a small ε₂.", "From 0.39 eV to 1.67 eV, ε₁ is negative for one polarisation and positive for another, and that is the widest of several such stretches. But to count as hyperbolic it has to be larger in size than ε₂ in both, and no such range is 0.05 eV wide. Within that stretch it comes nearest at 0.52 eV, where ε is −51 + 62i across c and 14 + 17i along c."]}, "run_times": {"this_property": ["r²SCAN single point with independent-particle optics (12 atoms, 400 k-points, 202 bands, k·p interpolation between the k-points): 3.0 min on 4 vCPUs (AMD EPYC)."]}}